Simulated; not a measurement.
{"series": "on several surfaces: first SiH(NMe₂)₃ binds at X–H and loses NMe₂ as HNMe₂; and in this step NH₃ replaces the grafted group's NMe₂ with NH₂, releasing HNMe₂", "what_changes": "the surface", "about": "These values are gathered from the members' own records, and the series may have further members that aren't given here. A pair of members is compared in the methods that have both. The methods disagree on it if two put it in opposite orders, each by more than any stated margin, and it's otherwise too close to tell if one is within that margin. Signs are counted likewise. A percentage is null where the mean size is within the margin. Agreement between methods doesn't show that they're right.", "quantities": [{"quantity": "the adsorption energy, in eV", "methods_and_checks": ["Plane-wave PAW DFT on slabs in the DFT code, with no zero-point terms. A learned potential proposed the structures, r²SCAN+rVV10 converged them, and any other method is a single point on those. This sort of step missed our check against measurements. Against 4 measured apparent activation energies, of silanes with silica's OH and of water with Al–CH₃, with zero-point terms added, r²SCAN+rVV10 was off by 0.27 eV on average (31% of their mean size), and too low in 2. On the same structures the error was 0.26 eV (30%) in HSE06-D3(BJ), 0.28 eV (33%) in rev-vdW-DF2, 0.48 eV (56%) in RPBE. Of 5 differences over 0.3 eV between those cases, r²SCAN+rVV10 had the right sign in 3, and was off by 0.45 eV (55%) on average. One reference was measured in supercritical CO₂, and one is our slope through two measured rates. No barrier of a metal precursor, or on a nitride, was checked. As a rough test of energies, one molecule's ligand exchanges in r²SCAN+rVV10 released this share of a whole cycle's measured heat, which includes the film's condensation: 72% for Al₂O₃. RPBE has no dispersion term, so can put a state that dispersion binds, as it does a large adsorbed molecule, far too high. The methods' agreement is therefore also counted without it. A value “on a cluster” is a hybrid's on the slab, corrected to the named method on a cluster that is cut from it, and so isn't independent of that hybrid's."], "members": [{"member": "α-cristobalite SiO₂(101) with 4.9 single silanols per nm²", "note": "Its own record lists a doubt. Its path starts with one bond already parted, for which no saddle was located.", "r²SCAN+rVV10": -0.7, "CCSD(T) on a cluster": -0.66, "HSE06-D3(BJ)": -0.7, "rev-vdW-DF2": -0.66, "RPBE": -0.33, "ωB97M-V": -0.65}, {"member": "β-Si₃N₄(0001) with 6.0 NH₂ and 6.0 NH per nm²", "r²SCAN+rVV10": -0.4, "CCSD(T) on a cluster": -0.38, "HSE06-D3(BJ)": -0.36, "rev-vdW-DF2": -0.36, "RPBE": -0.01, "ωB97M-V": -0.38}], "agreement": {"margin": 0.03, "all methods but CCSD(T) on a cluster and RPBE": {"on_each_member's_sign": {"agree": 2, "disagree": 0}, "on_each_pair's_order": {"agree": 1, "disagree": 0}}, "all methods": {"on_each_member's_sign": {"agree": 1, "disagree": 0, "too_close_to_tell": 1}, "on_each_pair's_order": {"agree": 1, "disagree": 0}}, "HSE06-D3(BJ) against r²SCAN+rVV10": {"on_each_member's_sign": {"agree": 2, "disagree": 0}, "on_each_pair's_order": {"agree": 1, "disagree": 0}, "mean_difference": 0.02, "mean_absolute_difference_as_percent_of_the_mean_size": 3.6, "mean_absolute_difference_in_changes_between_members_as_percent_of_their_mean_size": 13.3}, "rev-vdW-DF2 against r²SCAN+rVV10": {"on_each_member's_sign": {"agree": 2, "disagree": 0}, "on_each_pair's_order": {"agree": 1, "disagree": 0}, "mean_difference": 0.04, "mean_absolute_difference_as_percent_of_the_mean_size": 7.3, "mean_absolute_difference_in_changes_between_members_as_percent_of_their_mean_size": 0.0}, "ωB97M-V against r²SCAN+rVV10": {"on_each_member's_sign": {"agree": 2, "disagree": 0}, "on_each_pair's_order": {"agree": 1, "disagree": 0}, "mean_difference": 0.035, "mean_absolute_difference_as_percent_of_the_mean_size": 6.4, "mean_absolute_difference_in_changes_between_members_as_percent_of_their_mean_size": 10.0}, "CCSD(T) on a cluster against r²SCAN+rVV10": {"on_each_member's_sign": {"agree": 2, "disagree": 0}, "on_each_pair's_order": {"agree": 1, "disagree": 0}, "mean_difference": 0.03, "mean_absolute_difference_as_percent_of_the_mean_size": 5.5, "mean_absolute_difference_in_changes_between_members_as_percent_of_their_mean_size": 6.7}, "RPBE against r²SCAN+rVV10": {"on_each_member's_sign": {"agree": 1, "disagree": 0, "too_close_to_tell": 1}, "on_each_pair's_order": {"agree": 1, "disagree": 0}, "mean_difference": 0.38, "mean_absolute_difference_as_percent_of_the_mean_size": 69.1, "mean_absolute_difference_in_changes_between_members_as_percent_of_their_mean_size": 6.7}}}, {"quantity": "the reaction energy, in eV", "methods_and_checks": ["Plane-wave PAW DFT on slabs in the DFT code, with no zero-point terms. A learned potential proposed the structures, r²SCAN+rVV10 converged them, and any other method is a single point on those. This sort of step missed our check against measurements. Against 4 measured apparent activation energies, of silanes with silica's OH and of water with Al–CH₃, with zero-point terms added, r²SCAN+rVV10 was off by 0.27 eV on average (31% of their mean size), and too low in 2. On the same structures the error was 0.26 eV (30%) in HSE06-D3(BJ), 0.28 eV (33%) in rev-vdW-DF2, 0.48 eV (56%) in RPBE. Of 5 differences over 0.3 eV between those cases, r²SCAN+rVV10 had the right sign in 3, and was off by 0.45 eV (55%) on average. One reference was measured in supercritical CO₂, and one is our slope through two measured rates. No barrier of a metal precursor, or on a nitride, was checked. As a rough test of energies, one molecule's ligand exchanges in r²SCAN+rVV10 released this share of a whole cycle's measured heat, which includes the film's condensation: 72% for Al₂O₃. RPBE has no dispersion term, so can put a state that dispersion binds, as it does a large adsorbed molecule, far too high. The methods' agreement is therefore also counted without it. A value “on a cluster” is a hybrid's on the slab, corrected to the named method on a cluster that is cut from it, and so isn't independent of that hybrid's."], "members": [{"member": "α-cristobalite SiO₂(101) with 4.9 single silanols per nm²", "note": "Its own record lists a doubt.", "r²SCAN+rVV10": -0.11, "HSE06-D3(BJ)": -0.09, "rev-vdW-DF2": -0.06, "RPBE": -0.23, "ωB97M-V": -0.09}, {"member": "β-Si₃N₄(0001) with 6.0 NH₂ and 6.0 NH per nm²", "r²SCAN+rVV10": 0.12, "CCSD(T) on a cluster": 0.16, "HSE06-D3(BJ)": 0.1, "rev-vdW-DF2": 0.11, "RPBE": -0.23, "ωB97M-V": 0.15}], "agreement": {"margin": 0.03, "all methods but RPBE and CCSD(T) on a cluster": {"on_each_member's_sign": {"agree": 2, "disagree": 0}, "on_each_pair's_order": {"agree": 1, "disagree": 0}}, "all methods": {"on_each_member's_sign": {"agree": 1, "disagree": 1}, "on_each_pair's_order": {"agree": 0, "disagree": 0, "too_close_to_tell": 1}}, "HSE06-D3(BJ) against r²SCAN+rVV10": {"on_each_member's_sign": {"agree": 2, "disagree": 0}, "on_each_pair's_order": {"agree": 1, "disagree": 0}, "mean_difference": 0.0, "mean_absolute_difference_as_percent_of_the_mean_size": 17.4, "mean_absolute_difference_in_changes_between_members_as_percent_of_their_mean_size": 17.4}, "rev-vdW-DF2 against r²SCAN+rVV10": {"on_each_member's_sign": {"agree": 2, "disagree": 0}, "on_each_pair's_order": {"agree": 1, "disagree": 0}, "mean_difference": 0.02, "mean_absolute_difference_as_percent_of_the_mean_size": 26.1, "mean_absolute_difference_in_changes_between_members_as_percent_of_their_mean_size": 26.1}, "ωB97M-V against r²SCAN+rVV10": {"on_each_member's_sign": {"agree": 2, "disagree": 0}, "on_each_pair's_order": {"agree": 1, "disagree": 0}, "mean_difference": 0.025, "mean_absolute_difference_as_percent_of_the_mean_size": 21.7, "mean_absolute_difference_in_changes_between_members_as_percent_of_their_mean_size": 4.3}, "RPBE against r²SCAN+rVV10": {"on_each_member's_sign": {"agree": 1, "disagree": 1}, "on_each_pair's_order": {"agree": 0, "disagree": 0, "too_close_to_tell": 1}, "mean_difference": -0.235, "mean_absolute_difference_as_percent_of_the_mean_size": 204.3, "mean_absolute_difference_in_changes_between_members_as_percent_of_their_mean_size": 100.0}}}]}